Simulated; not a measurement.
{"formula": "Fe5Co6Si", "space_group": "Immm", "property": "magnetic ground state among collinear orders", "method": {"name": "r²SCAN", "program": "dft", "known_error": "On metals of V to Ni other than oxides and halides in our tests, it told rightly whether a magnet has a net moment or is an antiferromagnet in 82 of 96, made strong magnets' net moments 14% too large on average, and gave moments to 13 of 22 that have no magnetic order. Its competing phases and elements may have used one too. Put on one zero, their energies agreed within 0.13 meV per atom in nine of ten, but about one magnetic run in fifty ended in another state."}, "notes": ["The moments are spins alone, and a site's is that within a sphere whose radius is about 0.4 of its atom's shortest bond.", "A label such as Fe1 counts that element's sites, in the structure's order.", "Moments that are too large can reverse the polarisation's sign, as they do in iron.", "r²SCAN puts the magnetic metals Cr, Fe and Co too low in energy beside many of their compounds, so one that has been made can seem unstable, most of all where that element is among its competing phases.", "In our tests r²SCAN made most magnetic metals' net moments too large, a few by over half. A weak moment can be several times too large, and even a large one may not be real."], "caution": "Some of these results are doubtful; see the notes after them.", "structure": {"cell": {"a": 3.999, "b": 5.653, "c": 12.004}, "sites": [["Fe", "2a", 0, 0, 0], ["Fe", "4i", 0, 0, 0.3333], ["Fe", "4j", 0.5, 0, 0.1668], ["Co", "4h", 0, 0.2485, 0.5], ["Co", "8l", 0, 0.2503, 0.1664], ["Si", "2d", 0.5, 0, 0.5]], "relaxed_in": "r²SCAN", "starting_structure": "a calculated one from the Alexandria database"}, "values": {"magnetic_order": "ferromagnetic", "kind_of_order_is_decided_in_this_method": true, "net_moment_μB_per_formula_unit": 25.35, "magnetisation_T": 2.18, "site_moments_μB": {"Fe1": 3.1, "Fe2": 3.09, "Fe3": 3.14, "Co1": 1.75, "Co2": 1.86}, "spin_polarisation_at_fermi_level_percent": -5, "list_of_orders": [{"order": "parallel spins", "energy_meV_per_magnetic_atom": 0}, {"order": "spins opposed in none of the Co1–Fe2 pairs at 2.44 Å, all of the Co2–Fe1 pairs at 2.45 Å, none of the Co2–Fe2 pairs at 2.45 Å, none of the Co2–Fe3 pairs at 2.45 Å and all of the Co1–Fe1 pairs at 2.45 Å", "energy_meV_per_magnetic_atom": 164}, {"order": "spins opposed in none of the Co1–Fe2 pairs at 2.44 Å, none of the Co2–Fe1 pairs at 2.45 Å, 1/3 of the Co2–Fe2 pairs at 2.45 Å, 1/3 of the Co2–Fe3 pairs at 2.45 Å and none of the Co1–Fe1 pairs at 2.45 Å", "energy_meV_per_magnetic_atom": 185}, {"order": "spins opposed in all of the Co1–Fe2 pairs at 2.44 Å, none of the Co2–Fe1 pairs at 2.45 Å, 2/3 of the Co2–Fe2 pairs at 2.45 Å, 1/3 of the Co2–Fe3 pairs at 2.45 Å and none of the Co1–Fe1 pairs at 2.45 Å (1.4 μB on Co)", "energy_meV_per_magnetic_atom": 291}]}, "ground_state": {"method": "r²SCAN", "program": "dft", "energy_above_hull_meV_per_atom": 13}, "notes_on_the_results": {"notes": ["By their coarse meshes of k-points, the list's energies can be several meV off.", "The polarisation is averaged over about 0.1 eV, and is negative since it favours the minority spin.", "This is the lowest state found from 35 collinear starts. The list's distances and energies, per Fe or Co atom, are from rougher runs with fewer k-points, on the structure relaxed from parallel spins. With the two compared states relaxed and with the full k-points, the best other state lies 157 meV per Fe or Co atom higher. The list leaves out further states, from +227 up."]}}